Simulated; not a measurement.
{"material": "Zr₆FeAl₂ on 3C-SiC(001)", "family": "contacts to silicon carbide", "design": {"semiconductor": "3C-SiC", "face": "(001)", "contact": "Zr6FeAl2"}, "name": "Zr₆FeAl₂ on 3C-SiC(001)", "semiconductor": "3C-SiC", "semiconductor_face": "(001)", "contact": "Zr6FeAl2", "contact_structure": "relaxed from COD 8104156", "contact_space_group": "P-62m", "spin": "none, so any magnetic order is left out", "terminating_element": null, "segregated_element": null, "method": "Periodic cells of alternating semiconductor and contact, each with two interfaces and its own orientation of the contact, which takes the strain. The learned potential PET-MAD chose each cell's endings and arrangement. Our DFT code then relaxed all but the semiconductor's middle in r²SCAN (PAW, 480 eV). A barrier joins r²SCAN's Fermi level to the bulk's HSE06 band edges through the electrostatic potential in that middle, with spin–orbit coupling in the valence edge. It and the interface energy are means of the cell's two interfaces. The interface energy is against the bulk semiconductor and the strained contact, whose strain energy is the learned potential's, at the chemical potentials given, which are in the middle of any range that is left free, and against the pure element for any added atoms. That with no reservoir has each cell at the potentials that favour it least, of those that the two crystals allow. A relaxation has settled once its forces are under 0.12 eV/Å and the next step promises under 0.03 eV, or once they are under 0.35 eV/Å and two steps have gained under 0.03 eV.", "check_against_measurements": {"summary": "This method failed its comparison with measurements on such contacts. Against 8 published barriers of cleanly laid or reacted contacts on bare 6H-SiC, it was 0.39 eV off (root mean square), and 0.18 eV too high on average. Seven more, on oxygen-covered 3C-SiC, were 0.71 eV too low. Over all 15, the difference between two contacts was 0.51 eV off, which is worse than the 0.41 eV of predicting none, and had the right sign in only 12 of 23 pairs that differ by 0.2 eV or more. Most compounds, and interface energies, are unchecked. The calculated gaps are 0.11 to 0.14 eV under the measured ones in Hara's thesis (Kyoto University). So these values are this method's, and aren't known to be a real contact's.", "properties": {}}, "notes": ["every interface is clean and at 0 K; the search lets the outer 3 to 4 Å of each crystal mix, which for a reactive metal can take up most or all of the contact, as that may be only 11 Å thick", "the search is short and can miss the lowest arrangement, and the barriers have no image lowering or band bending", "the k-mesh is shifted to leave out the zone's centre, so states at a band's very edge aren't sampled; a negative barrier means that the Fermi level lies in the band, and its size is rough", "VASP supplied the band edges' small steps from the k-mesh to the true extrema, and the spin–orbit shift"], "caution": "Some of these results are doubtful; see the notes after them.", "electron_barrier_eV": 0.3, "hole_barrier_eV": 1.92, "hse06_band_gap_eV": 2.22, "interface_energy_J_per_m2": 1.58, "interface_energy_with_no_reservoir_J_per_m2": 1.9, "values_are": "means over the cells", "cells_without_a_result": 0, "barrier_standard_error_eV": 0.27, "barrier_standard_error_is": "from the 0.27 eV by which such a contact's cells usually scatter", "chemical_potentials_against_the_elements_eV": {"Si": -0.36, "C": -0.36, "Zr": -0.14, "Fe": -0.82, "Al": -0.41}, "cells": [{"contact_face": "(10-10)", "contact_strains_percent": [1.9, -6.3], "area_angstrom2": 75.8, "formula": "C76Al12Fe7Si72Zr36", "electron_barrier_eV": 0.3, "hole_barrier_eV": 1.92, "interface_energy_J_per_m2": 1.58, "rough_electron_barriers_at_the_semiconductors_upper_and_lower_faces_from_the_field_in_its_middle_eV": [0.57, 0.04], "k_mesh": [4, 4, 1], "largest_force_eV_per_angstrom": 0.179, "relaxation_settled": true, "thickest_mixed_layer_angstrom": 1.8, "contact_atoms": 55, "contact_atoms_over_3.6_angstrom_from_the_semiconductors": 32, "structure_from_the_learned_potential": {"lattice_angstrom": [[-6.157, 6.157, 0.0], [-3.079, -9.236, 0.0], [0.974, 4.216, 34.281]], "species": ["Al", "Al", "Al", "Zr", "Zr", "Zr", "Zr", "Zr", "Zr", "Al", "Al", "Al", "Zr", "Zr", "Zr", "C", "C", "C", "C", "Fe", "Si", "Si", "Si", "Si", "Si", "Si", "Si", "Si", "C", "C", "C", "C", "C", "C", "C", "C", "Si", "Si", "Si", "Si", "Si", "Si", "Si", "Si", "C", "C", "C", "C", "C", "C", "C", "C", "Si", "Si", "Si", "Si", "Si", "Si", "Si", "Si", "C", "C", "C", "C", "C", "C", "C", "C", "Si", "Si", "Si", "Si", "Si", "Si", "Si", "Si", "C", "C", "C", "C", "C", "C", "C", "C", "Si", "Si", "Si", "Si", "Si", "Si", "Si", "Si", "C", "C", "C", "C", "C", "C", "C", "C", "Si", "Si", "Si", "Si", "Si", "Si", "Si", "Si", "C", "C", "C", "C", "C", "C", "C", "C", "Si", "Si", "Si", "Si", "Si", "Si", "Si", "Si", "C", "C", "C", "C", "C", "C", "C", "C", "Si", "Si", "Si", "Si", "Si", "Si", "Si", "Si", "C", "C", "C", "C", "C", "C", "C", "C", "Si", "Si", "Si", "Si", "Si", "Si", "Si", "Si", "C", "C", "C", "C", "C", "C", "C", "Fe", "Fe", "Fe", "Zr", "Zr", "Zr", "Zr", "Zr", "Zr", "C", "Zr", "Zr", "Zr", "Al", "Al", "Al", "Zr", "Zr", "Zr", "Zr", "Zr", "Zr", "Al", "Al", "Al", "Zr", "Zr", "Zr", "Zr", "Zr", "Zr", "Zr", "Zr", "Zr", "Fe", "Fe", "Fe", "Zr", "Zr", "Zr"], "cartesian_positions_angstrom": [[-4.49, 1.586, -13.02], [-6.548, -4.444, -12.992], [-5.606, -1.53, -12.94], [-4.85, -6.936, -12.693], [-2.824, -0.852, -12.738], [-3.8, -3.876, -12.653], [-5.379, 3.722, -11.093], [-6.292, 0.606, -10.972], [-7.501, -2.279, -10.78], [-3.03, -5.948, -10.71], [-0.939, -0.213, -10.706], [-1.885, -3.112, -10.654], [-3.261, 1.416, -10.319], [-4.334, -1.813, -10.254], [-5.572, -4.633, -10.228], [-7.732, -0.083, -9.31], [-4.376, 3.196, -9.268], [-4.72, 0.102, -9.229], [-4.588, -6.287, -9.219], [-1.58, -1.53, -8.737], [-6.01, 3.098, -8.291], [-9.026, -3.019, -8.248], [-3.168, -3.182, -8.211], [-6.368, -2.966, -8.196], [-6.23, 0.023, -8.183], [-3.063, -6.244, -8.161], [-3.222, -0.035, -8.081], [-6.081, -6.182, -8.06], [-6.17, 4.635, -7.151], [-6.167, 1.586, -7.129], [-3.064, -4.67, -7.094], [-3.064, -1.604, -7.075], [-6.142, -4.575, -7.09], [-6.181, -1.491, -7.055], [-3.076, -7.726, -7.047], [-3.073, 1.509, -7.02], [-7.701, -4.604, -6.019], [-7.688, 1.557, -6.008], [-4.632, -1.548, -5.993], [-4.608, -4.606, -5.992], [-4.646, 1.547, -5.986], [-1.522, -1.546, -5.972], [-4.601, -7.722, -5.968], [-7.706, -1.532, -5.958], [-4.613, -3.074, -4.905], [-4.62, -0.002, -4.913], [-4.627, 3.094, -4.918], [-7.694, 0.019, -4.902], [-1.536, -3.078, -4.906], [-1.536, -0.014, -4.894], [-4.619, -6.157, -4.91], [-7.7, -3.084, -4.905], [-3.079, -6.157, -3.81], [-3.079, -3.079, -3.81], [-3.079, 0.0, -3.81], [-6.157, -3.079, -3.81], [-6.157, 0.0, -3.81], [-6.157, 3.079, -3.81], [0.0, 0.0, -3.81], [-6.157, -6.157, -3.81], [-3.079, -4.618, -2.721], [-3.079, -1.539, -2.721], [-3.079, 1.539, -2.721], [-6.157, -1.539, -2.721], [-6.157, 1.539, -2.721], [-6.157, 4.618, -2.721], [-3.079, -7.696, -2.721], [-6.157, -4.618, -2.721], [-7.696, -1.539, -1.633], [-1.539, -4.618, -1.633], [-1.539, -1.539, -1.633], [-4.618, -4.618, -1.633], [-4.618, -1.539, -1.633], [-4.618, 1.539, -1.633], [-7.696, -4.618, -1.633], [-1.539, 1.539, -1.633], [-7.696, 0.0, -0.544], [-1.539, -3.079, -0.544], [-1.539, 0.0, -0.544], [-4.618, -3.079, -0.544], [-4.618, 0.0, -0.544], [-4.618, 3.079, -0.544], [-7.696, -3.079, -0.544], [-4.618, -6.157, -0.544], [-6.157, -3.079, 0.544], [-6.157, 0.0, 0.544], [-6.157, 3.079, 0.544], [-3.079, -6.157, 0.544], [-3.079, -3.079, 0.544], [-3.079, 0.0, 0.544], [-6.157, -6.157, 0.544], [0.0, 0.0, 0.544], [-6.157, -1.539, 1.633], [-6.157, 1.539, 1.633], [-6.157, 4.618, 1.633], [-3.079, -4.618, 1.633], [-3.079, -1.539, 1.633], [-3.079, 1.539, 1.633], [-6.157, -4.618, 1.633], [-3.079, -7.696, 1.633], [-4.618, -4.618, 2.721], [-4.618, -1.539, 2.721], [-4.618, 1.539, 2.721], [-7.696, -1.539, 2.721], [-1.539, -4.618, 2.721], [-1.539, -1.539, 2.721], [-1.539, 1.539, 2.721], [-7.696, -4.618, 2.721], [-4.618, -3.079, 3.81], [-4.618, 0.0, 3.81], [-4.618, 3.079, 3.81], [-7.696, 0.0, 3.81], [-1.539, -3.079, 3.81], [-1.539, 0.0, 3.81], [-4.618, -6.157, 3.81], [-7.696, -3.079, 3.81], [-3.08, -6.15, 4.907], [-3.083, -3.082, 4.906], [-3.081, -0.011, 4.906], [-6.154, -3.083, 4.897], [-6.154, -0.004, 4.898], [-6.155, 3.079, 4.898], [0.001, -0.001, 4.903], [-3.078, 3.079, 4.898], [-3.079, 1.535, 5.98], [-6.144, -1.545, 5.983], [-6.161, 1.537, 5.982], [-6.153, -4.617, 5.986], [-3.072, -7.691, 5.987], [-6.152, 4.613, 5.99], [-3.091, -4.609, 6.009], [-3.09, -1.555, 6.01], [-4.618, 1.532, 7.059], [-7.674, -1.535, 7.065], [-4.619, -7.696, 7.069], [-1.533, -1.553, 7.078], [-1.537, -4.604, 7.079], [-7.681, -4.604, 7.081], [-4.641, -4.622, 7.112], [-4.636, -1.576, 7.114], [-1.532, -0.009, 8.134], [-4.615, 3.066, 8.131], [-7.681, 0.011, 8.143], [-7.673, -3.048, 8.148], [-4.623, -0.006, 8.159], [-4.629, -6.168, 8.172], [-1.523, -3.076, 8.199], [-4.658, -3.109, 8.259], [-3.075, -0.062, 9.208], [-3.055, -9.175, 9.22], [-3.06, -6.182, 9.241], [-6.145, 0.076, 9.251], [-6.101, 3.147, 9.262], [-3.121, 3.004, 9.282], [-3.069, -3.164, 9.29], [-6.223, -3.125, 9.425], [-5.943, 4.758, 10.349], [-3.092, -1.591, 10.371], [-2.989, 1.416, 10.364], [-3.056, -4.723, 10.418], [-3.154, -7.684, 10.419], [-6.064, 1.655, 10.415], [-6.34, -1.391, 10.432], [-6.767, -4.864, 11.093], [-4.732, -1.195, 11.296], [-4.44, 1.333, 11.517], [-4.559, -6.205, 11.532], [-1.848, -0.118, 11.644], [-7.355, 0.395, 11.694], [-7.816, -2.632, 11.768], [-3.169, -3.196, 12.023], [-6.124, 3.417, 12.022], [-7.413, -4.708, 12.886], [-4.626, -0.546, 13.587], [-3.639, 2.464, 13.67], [-5.634, -3.682, 13.706], [-4.002, -7.949, 14.083], [-3.145, -5.169, 14.104], [-1.92, -1.736, 14.162], [-6.586, 1.809, 14.656], [-5.395, 5.002, 14.712], [-7.459, -1.2, 14.791], [-4.95, -5.856, 16.169], [-2.815, 0.337, 16.101], [-3.834, -2.795, 15.998], [-6.538, -3.351, 16.617], [-4.585, 2.727, 16.543], [-5.519, -0.292, 16.588], [-3.092, -8.343, 17.177], [-1.065, -2.191, 17.154], [-2.081, -5.282, 17.151], [-4.75, -4.174, 18.881], [-2.725, 1.968, 18.874], [-3.732, -1.11, 18.863], [-4.715, 4.565, 18.906], [-5.764, 1.533, 18.894], [-6.768, -1.525, 18.951], [-1.375, -0.322, 18.923], [-2.382, -3.389, 18.939], [-3.433, -6.468, 18.943], [-3.083, -8.389, 20.665], [-1.043, -2.204, 20.702], [-2.063, -5.265, 20.704]]}, "structure_relaxed_in_r2scan": {"lattice_angstrom": [[-6.157, 6.157, 0.0], [-3.079, -9.236, 0.0], [0.858, 4.261, 34.19]], "species": ["Al", "Al", "Al", "Zr", "Zr", "Zr", "Zr", "Zr", "Zr", "Al", "Al", "Al", "Zr", "Zr", "Zr", "C", "C", "C", "C", "Fe", "Si", "Si", "Si", "Si", "Si", "Si", "Si", "Si", "C", "C", "C", "C", "C", "C", "C", "C", "Si", "Si", "Si", "Si", "Si", "Si", "Si", "Si", "C", "C", "C", "C", "C", "C", "C", "C", "Si", "Si", "Si", "Si", "Si", "Si", "Si", "Si", "C", "C", "C", "C", "C", "C", "C", "C", "Si", "Si", "Si", "Si", "Si", "Si", "Si", "Si", "C", "C", "C", "C", "C", "C", "C", "C", "Si", "Si", "Si", "Si", "Si", "Si", "Si", "Si", "C", "C", "C", "C", "C", "C", "C", "C", "Si", "Si", "Si", "Si", "Si", "Si", "Si", "Si", "C", "C", "C", "C", "C", "C", "C", "C", "Si", "Si", "Si", "Si", "Si", "Si", "Si", "Si", "C", "C", "C", "C", "C", "C", "C", "C", "Si", "Si", "Si", "Si", "Si", "Si", "Si", "Si", "C", "C", "C", "C", "C", "C", "C", "C", "Si", "Si", "Si", "Si", "Si", "Si", "Si", "Si", "C", "C", "C", "C", "C", "C", "C", "Fe", "Fe", "Fe", "Zr", "Zr", "Zr", "Zr", "Zr", "Zr", "C", "Zr", "Zr", "Zr", "Al", "Al", "Al", "Zr", "Zr", "Zr", "Zr", "Zr", "Zr", "Al", "Al", "Al", "Zr", "Zr", "Zr", "Zr", "Zr", "Zr", "Zr", "Zr", "Zr", "Fe", "Fe", "Fe", "Zr", "Zr", "Zr"], "cartesian_positions_angstrom": [[-4.4, 1.572, -12.973], [-6.49, -4.536, -13.009], [-5.563, -1.561, -12.895], [-4.719, -6.961, -12.512], [-2.761, -0.853, -12.667], [-3.755, -3.886, -12.66], [-5.323, 3.699, -11.102], [-6.24, 0.56, -10.973], [-7.532, -2.204, -10.764], [-2.916, -5.736, -10.695], [-0.886, -0.23, -10.622], [-1.841, -3.042, -10.666], [-3.269, 1.378, -10.247], [-4.354, -1.881, -10.23], [-5.572, -4.64, -10.296], [-7.726, -0.097, -9.296], [-4.414, 3.17, -9.249], [-4.716, 0.059, -9.209], [-4.585, -6.282, -9.287], [-1.61, -1.577, -8.661], [-6.025, 3.098, -8.265], [-9.02, -3.032, -8.267], [-3.209, -3.157, -8.175], [-6.308, -2.997, -8.194], [-6.238, 0.014, -8.175], [-3.07, -6.252, -8.172], [-3.237, -0.057, -8.06], [-6.078, -6.158, -8.07], [-6.157, 4.641, -7.141], [-6.168, 1.571, -7.116], [-3.08, -4.675, -7.097], [-3.068, -1.593, -7.023], [-6.144, -4.583, -7.066], [-6.18, -1.506, -7.055], [-3.08, -7.732, -7.06], [-3.071, 1.521, -7.035], [-7.706, -4.608, -6.011], [-7.695, 1.551, -6.015], [-4.639, -1.55, -5.984], [-4.607, -4.615, -5.984], [-4.644, 1.547, -5.991], [-1.516, -1.542, -5.966], [-4.6, -7.724, -5.978], [-7.71, -1.535, -5.97], [-4.616, -3.08, -4.897], [-4.62, 0.0, -4.907], [-4.626, 3.089, -4.911], [-7.696, 0.013, -4.901], [-1.535, -3.083, -4.905], [-1.533, -0.009, -4.89], [-4.62, -6.164, -4.903], [-7.701, -3.082, -4.901], [-3.079, -6.157, -3.81], [-3.079, -3.079, -3.81], [-3.079, 0.0, -3.81], [-6.157, -3.079, -3.81], [-6.157, 0.0, -3.81], [-6.157, 3.079, -3.81], [0.0, 0.0, -3.81], [-6.157, -6.157, -3.81], [-3.079, -4.618, -2.721], [-3.079, -1.539, -2.721], [-3.079, 1.539, -2.721], [-6.157, -1.539, -2.721], [-6.157, 1.539, -2.721], [-6.157, 4.618, -2.721], [-3.079, -7.696, -2.721], [-6.157, -4.618, -2.721], [-7.696, -1.539, -1.633], [-1.539, -4.618, -1.633], [-1.539, -1.539, -1.633], [-4.618, -4.618, -1.633], [-4.618, -1.539, -1.633], [-4.618, 1.539, -1.633], [-7.696, -4.618, -1.633], [-1.539, 1.539, -1.633], [-7.696, 0.0, -0.544], [-1.539, -3.079, -0.544], [-1.539, 0.0, -0.544], [-4.618, -3.079, -0.544], [-4.618, 0.0, -0.544], [-4.618, 3.079, -0.544], [-7.696, -3.079, -0.544], [-4.618, -6.157, -0.544], [-6.157, -3.079, 0.544], [-6.157, 0.0, 0.544], [-6.157, 3.079, 0.544], [-3.079, -6.157, 0.544], [-3.079, -3.079, 0.544], [-3.079, 0.0, 0.544], [-6.157, -6.157, 0.544], [0.0, 0.0, 0.544], [-6.157, -1.539, 1.633], [-6.157, 1.539, 1.633], [-6.157, 4.618, 1.633], [-3.079, -4.618, 1.633], [-3.079, -1.539, 1.633], [-3.079, 1.539, 1.633], [-6.157, -4.618, 1.633], [-3.079, -7.696, 1.633], [-4.618, -4.618, 2.721], [-4.618, -1.539, 2.721], [-4.618, 1.539, 2.721], [-7.696, -1.539, 2.721], [-1.539, -4.618, 2.721], [-1.539, -1.539, 2.721], [-1.539, 1.539, 2.721], [-7.696, -4.618, 2.721], [-4.618, -3.079, 3.81], [-4.618, 0.0, 3.81], [-4.618, 3.079, 3.81], [-7.696, 0.0, 3.81], [-1.539, -3.079, 3.81], [-1.539, 0.0, 3.81], [-4.618, -6.157, 3.81], [-7.696, -3.079, 3.81], [-3.079, -6.152, 4.907], [-3.082, -3.08, 4.906], [-3.081, -0.007, 4.907], [-6.153, -3.081, 4.898], [-6.153, -0.003, 4.898], [-6.154, 3.08, 4.897], [0.002, 0.001, 4.903], [-3.077, 3.081, 4.899], [-3.078, 1.539, 5.981], [-6.142, -1.544, 5.981], [-6.158, 1.538, 5.979], [-6.15, -4.616, 5.984], [-3.071, -7.692, 5.987], [-6.15, 4.613, 5.988], [-3.085, -4.608, 6.004], [-3.087, -1.552, 6.007], [-4.617, 1.547, 7.06], [-7.67, -1.539, 7.063], [-4.619, -7.691, 7.071], [-1.531, -1.551, 7.074], [-1.532, -4.607, 7.076], [-7.68, -4.607, 7.078], [-4.634, -4.622, 7.108], [-4.633, -1.572, 7.111], [-1.534, -0.008, 8.127], [-4.609, 3.073, 8.143], [-7.671, 0.006, 8.14], [-7.671, -3.057, 8.145], [-4.621, 0.005, 8.154], [-4.622, -6.166, 8.171], [-1.514, -3.078, 8.193], [-4.649, -3.107, 8.248], [-3.08, -0.058, 9.205], [-3.053, -9.178, 9.208], [-3.05, -6.185, 9.227], [-6.138, 0.081, 9.251], [-6.101, 3.164, 9.275], [-3.116, 3.036, 9.313], [-3.06, -3.166, 9.274], [-6.216, -3.138, 9.428], [-5.994, 4.768, 10.357], [-3.092, -1.58, 10.35], [-2.949, 1.426, 10.361], [-3.025, -4.729, 10.403], [-3.152, -7.704, 10.396], [-6.062, 1.655, 10.422], [-6.362, -1.39, 10.432], [-6.749, -4.844, 11.125], [-4.737, -1.276, 11.288], [-4.406, 1.375, 11.491], [-4.507, -6.196, 11.533], [-1.806, -0.166, 11.58], [-7.343, 0.419, 11.695], [-7.79, -2.619, 11.744], [-3.213, -3.185, 11.993], [-6.124, 3.409, 12.025], [-7.442, -4.673, 12.89], [-4.68, -0.492, 13.544], [-3.626, 2.515, 13.656], [-5.645, -3.646, 13.696], [-4.058, -7.995, 14.096], [-3.205, -5.167, 14.088], [-1.984, -1.724, 14.153], [-6.658, 1.799, 14.667], [-5.454, 5.022, 14.694], [-7.51, -1.177, 14.768], [-4.99, -5.826, 16.165], [-2.861, 0.358, 16.125], [-3.892, -2.774, 16.019], [-6.603, -3.335, 16.598], [-4.64, 2.734, 16.515], [-5.574, -0.276, 16.571], [-3.138, -8.316, 17.143], [-1.109, -2.194, 17.12], [-2.14, -5.274, 17.12], [-4.803, -4.16, 18.877], [-2.803, 1.997, 18.841], [-3.787, -1.118, 18.853], [-4.756, 4.575, 18.898], [-5.835, 1.545, 18.863], [-6.85, -1.54, 18.908], [-1.467, -0.263, 18.835], [-2.465, -3.391, 18.893], [-3.537, -6.446, 18.919], [-3.122, -8.4, 20.638], [-1.102, -2.173, 20.663], [-2.109, -5.25, 20.67]]}}], "notes_on_the_results": {"notes": ["in its cell the two crystals have mixed, so the interface isn't abrupt: the barrier there is that of the mixed layer found, and not of the contact's own crystal and face, and the interface energy includes the heat of that reaction, as far as this thin cell and short search let it go", "the search could add or remove atoms at the chemical potentials given, as if from a reservoir, and the interface energy includes what that gained; had the two crystals been their only source, with pure elements left over, the same cells would give 1.90 J/m², or less if those elements reacted in turn"]}, "run_times": ["structure search with the learned potential PET-MAD (203 atoms): 1,331 s on 16 vCPUs (AMD EPYC).", "r²SCAN relaxation in our DFT code (203 atoms): 263 s on 16 vCPUs (Intel Xeon).", "r²SCAN single point in our DFT code (203 atoms): 2,132 s on 16 vCPUs (Intel Xeon)."]}